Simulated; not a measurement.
{"step": "CH3CH(CH3)OH* → CH3C(CH3)OH* + H*", "covered_by": "C2H5*, 5 in the cell, or 4.9 a nm²", "face": "Ru(0001)", "about": "Part of a network of reactions for the thermal atomic layer deposition of Ru on itself. The slab was cut from the crystal at rev-vdW-DF2's lattice (a = 2.711, c = 4.276 Å), and is 6.4 Å thick, with its lowest 50% of atoms held. In rev-vdW-DF2's tests of this slab with Cl, CO and an adatom, a finer k-mesh than the energies' moved an energy of adsorption by up to 0.01 eV (0.5%), a wider cell (where the site was the same) by 0.01 eV (0.6%), and more held layers by 0.07 eV (3.3%), where the percentages are of those energies' mean size.", "method": "Plane-wave PAW DFT in our DFT code. rev-vdW-DF2 made the structures and vibrations, from starts that learned potentials proposed, and r²SCAN+rVV10, optB88-vdW and RPBE are single points on those structures. optB88-vdW is close kin to rev-vdW-DF2, so their agreement shows little. RPBE has no dispersion, so it binds large fragments too weakly, to the slab and to each other. A star marks what is adsorbed. Energies are electronic, with no zero-point energy unless they say so. PET-MAD ran with D3 dispersion. The slab is Ru64, with its lowest 32 atoms held, in a cell of 1.02 nm² by 25 Å, with a dipole correction. Its k-mesh is 2×2 shifted for structures and 3×3 shifted for energies, which are extrapolated from a Gaussian smearing of 0.2 eV. Each energy had a search for lower electronic states. rev-vdW-DF2's also tested for a magnet, and the other methods have spin only where it found one. In a bond or a structure the slab's atoms are marked (s) and the layer's (l), and z is from the slab's highest atom under the layer alone. Atoms count as bonded within 1.22 times the sum of their covalent radii plus 0.1 Å, and hollows of different stacking aren't told apart. Wavenumbers are with the slab held still, so by the reduced mass the stretch of a bond to one of its atoms is too low, by up to about half where that atom is much the lighter. The layer is held still too, so the stretch of a heavy atom's bond to one of its light atoms can be several times too low. The layer's copies are spectators, and whatever the equation names is added to them. Every structure has that same count, which stay whole on the slab but are arranged anew, and its energy is taken against the layer alone, as its own search arranged it, which needn't be the lowest way. What is added can squeeze the spectators into the rest of a small cell, which can cost more than on a wide face at this coverage. Only a metal atom that is added, bare or in a complex, may bond to spectators, and not if one of its ligands is their like. Any other bond to one counts as another species, and so as another step. Whether such a layer would form, or last at a process's temperature, isn't tested here. Each reactant and product is at its lowest found, in a cell of its own with the whole layer.", "the_layer_alone_in_rev-vdW-DF2": {"copies_by_their_bonds": {"C to 3 Ru; H to 1 Ru": 2, "C to 2 Ru": 1, "C to 3 Ru; H to 1 Ru (×2)": 1, "C to 1 Ru": 1}}, "search": "The learned potential PET-MAD began 18 scans and 40 guesses with the bonds half made, tried tops in 112 further arrangements of the spectators, and refined the lowest. DFT tried 3 of its lowest paths, and a lower one may exist. Moves between sites, of the spectators too, are taken to be faster than the step.", "known_errors": ["Against 15 barriers of small molecules on Ru, Rh, Ir and NiAl, derived from measurements (three are those of functionals that match molecular beams, one of them RPBE), the mean absolute error was 0.41 eV (46% of the mean size) in rev-vdW-DF2, 0.50 (55%) in r²SCAN+rVV10, 0.35 (39%) in optB88-vdW and 0.16 (18%) in RPBE. On average rev-vdW-DF2 put the 7 from the gas 0.56 eV (77%) too low, the 5 splittings on the surface 0.29 eV (31%) too low and the 3 recombinations 0.28 eV (22%) too high. In rev-vdW-DF2, 29 differences between them of over 0.2 eV (0.87 on average) were 58% off, and 86% had the right sign. So rev-vdW-DF2 missed our pass mark (0.2 eV and 25%, with differences under 50% off and 85% right in sign). RPBE met it. Trends between faces are barely tested. No measured case had a halogen, a precursor or a large ligand, or was on Mo or a silicide.", "That check is of clean faces. Among spectators only two values were checked, water's binding among O on Ru and CO's barrier to burning among O on Rh (with 0.44 of a layer, against the measured 0.5), and the mean absolute error was 0.18 eV (20% of the mean size) in rev-vdW-DF2, 0.33 (37%) in r²SCAN+rVV10, 0.18 (21%) in optB88-vdW and 0.27 (30%) in RPBE. These are too few for a pass.", "A lower arrangement may exist. A fragment that is no step's reactant has seldom had such a start.", "Of 161 random states and tops on covered faces, a search twice as long from another seed found one lower by over 0.1 eV for 29 (18%), by 1.12 eV at most, and only a higher one for 25. It found one for 1 of the 2 that had none.", "In 14 random cases with no spin in the narrower cells, VASP's r²SCAN+rVV10 gave the saddles' heights over their two ends within 0.008 eV of this program's on average (1.0% of their mean size), and 0.04 eV at worst."], "outcome": "The top is a saddle that was converged on DFT's forces, with a negative curvature along its mode. DFT relaxations from its two sides gave the structures before and after it. Those could stop at 0.05 eV/Å, so either may be a shelf and no true minimum.", "top_above_the_reactants_eV": {"covered": {"rev-vdW-DF2": 1.42, "r²SCAN+rVV10": 1.49, "optB88-vdW": 1.38, "RPBE": 1.76, "range": "0.38 eV, 25% of their mean size (0.11 eV without RPBE)"}, "clean": {"rev-vdW-DF2": 0.81, "r²SCAN+rVV10": 0.78, "optB88-vdW": 0.92, "RPBE": 1.16}}, "top_above_the_free_molecule_eV": {"covered": {"rev-vdW-DF2": 0.83, "r²SCAN+rVV10": 0.7, "optB88-vdW": 0.68, "RPBE": 2.54, "range": "1.86 eV, 157% of their mean size (0.15 eV without RPBE)", "signs": "agree"}, "clean": {"rev-vdW-DF2": -0.1, "r²SCAN+rVV10": -0.32, "optB88-vdW": -0.05, "RPBE": 1.14}}, "rise_of_the_top_from_the_clean_face_eV": {"rev-vdW-DF2": 0.93, "r²SCAN+rVV10": 1.03, "optB88-vdW": 0.72, "RPBE": 1.4, "range": "0.68 eV, 67% of their mean size (0.31 eV without RPBE)", "signs": "agree"}, "rates": {"about": "By transition-state theory, at kT/h over the highest in free energy of the top and the two sides, with no tunnelling, diffusion or count of equivalent paths. Where two fragments meet, a constant is per site, and is to be multiplied by both coverages. The adsorbate's atoms vibrate harmonically on a rigid slab, with imaginary modes and those under 50 cm⁻¹ raised to that, which understates the entropy of what is loosely bound. They leave out the layer's own vibrations and the entropy of its arrangements. The products apart have no energy here, so no rise to them is counted.", "°C": [200, 300, 400], "forward": {"rev-vdW-DF2_zero_point_change_to_the_top_eV": -0.19, "rev-vdW-DF2_prefactor_over_the_top_at_300_°C_per_s": "1.2e+12", "log10_rate_constant_per_s": {"rev-vdW-DF2": [-1.0, 1.3, 3.0], "r²SCAN+rVV10": [-1.8, 0.7, 2.4], "optB88-vdW": [-0.6, 1.7, 3.3], "RPBE": [-4.7, -1.7, 0.4], "range": [4.1, 3.4, 2.9], "range_without_RPBE": [1.2, 1.0, 0.9]}}, "from_the_gas": {"about": "Of an ideal gas that is trapped at every collision, and then either leaves or takes this step, on 15 sites a nm². It assumes a free way to where the path begins, which may be a ready hole in the layer, so the real chance may be orders of magnitude lower.", "collisions_per_site_and_s_at_10_Pa": [10000.0, 9500.0, 8700.0], "log10_chance_per_collision_if_the_way_in_is_free": {"rev-vdW-DF2": [-12.6, -11.1, -10.1], "r²SCAN+rVV10": [-11.2, -10.1, -9.2], "optB88-vdW": [-10.9, -9.8, -9.0], "RPBE": [-30.8, -26.2, -23.0], "range": [19.9, 16.4, 14.0], "range_without_RPBE": [1.7, 1.3, 1.1]}}}, "in_rev-vdW-DF2": {"apart": {"CH3CH(CH3)OH*": "O to 1 Ru", "H*": "H to 3 Ru"}, "along_the_path": {"before": {"eV_against_the_top_on_the_structures_mesh": -1.18, "parting_C5–H6_Å": 1.11, "bonded": "no bond to the slab"}, "top": {"eV_against_the_top_on_the_structures_mesh": 0.0, "parting_C5–H6_Å": 1.59, "bonded": "C to 1 Ru; H to 1 Ru; O to 1 Ru"}, "after": {"eV_against_the_top_on_the_structures_mesh": -0.62, "parting_C5–H6_Å": 2.5, "bonded": "C to 1 Ru; H to 3 Ru; O to 1 Ru"}}, "at_the_top": {"bonds_to_the_slab_Å": {"C5–Ru(s)": [2.54], "H6–Ru(s)": [1.7], "O11–Ru(s)": [2.25]}, "own_bonds_Å": {"C1–C5": 1.51, "C5–C7": 1.52, "C5–O11": 1.46}, "bader_charge_e": -0.17, "bader_charges_e": {"C1": 0.03, "C5": 0.3, "C7": 0.01, "O11": -1.04}, "work_function_eV": {"the_layer_alone": 3.69, "with_it": 3.64}, "wavenumbers_cm-1": "950i 98 126 137 188 231 252 260 306 400 413 472 499 627 757 881 915 966 1052 1065 1110 1272 1324 1348 1370 1412 1431 1432 1733 2779 2866 2910 2983 3028 3031 3428", "to_the_nearest_spectators_Å": ["H10–H(l) 1.95", "H8–H(l) 2.11", "H4–H(l) 2.33"], "structure_Å": "C1 0.00 0.00 2.80; H2 -1.06 0.26 2.85; H3 0.45 0.18 3.80; H4 0.50 0.71 2.11; C5 0.20 -1.45 2.40; H6 -0.36 -2.49 1.34; C7 -0.16 -2.38 3.55; H8 -0.03 -3.44 3.29; H9 0.49 -2.14 4.42; H10 -1.20 -2.23 3.86; O11 1.63 -1.59 2.15; H12 1.86 -2.55 2.18; Ru(s) -0.73 -1.46 0.04; Ru(s) 1.93 -1.50 -0.08; H(l) -2.28 -1.74 2.31; H(l) 0.94 -4.93 2.17; H(l) 2.20 2.25 2.52"}}, "notes": ["In RPBE the reactant lies above the free molecule at this structure, so barriers and rates from that state mean little there."], "run_times": ["a search for a fragment's layers with the learned potential PET-MAD (141 atoms): 2,943 s on 16 vCPUs (AMD EPYC).", "anneals by molecular dynamics, and relaxations with a learned potential, and not DFT (99 atoms): 108 s on one shared H100.", "relaxations with a learned potential, and not DFT (99 atoms): 2 s on one shared H100.", "rev-vdW-DF2 relaxation of a slab in our DFT code, 5 runs (99 atoms): 84 to 169 s each on 16 vCPUs (AMD EPYC).", "rev-vdW-DF2 single point on a slab in our DFT code, with a search for lower electronic states, 3 runs (99 to 111 atoms): 53 to 367 s each on 16 vCPUs (AMD EPYC, Intel Xeon).", "a search for a fragment's poses with the learned potential PET-MAD (76 atoms): 499 s on 16 vCPUs (AMD EPYC).", "a search for a step's saddles with the learned potential PET-MAD, 2 runs (76 to 111 atoms): 849 to 3,385 s each on 16 vCPUs (AMD EPYC, Intel Xeon).", "a search for a fragment's poses among spectators with the learned potential PET-MAD (111 atoms): 522 s on 16 vCPUs (AMD EPYC).", "rev-vdW-DF2 search for a saddle and its ends in our DFT code, with the learned potential PET-MAD choosing the steps (111 atoms): 1,567 s on 16 vCPUs (AMD EPYC).", "r²SCAN+rVV10 single point on a slab in our DFT code, with a search for lower electronic states, 2 runs (99 to 111 atoms): 129 to 145 s each on 16 vCPUs (AMD EPYC).", "optB88-vdW single point on a slab in our DFT code, with a search for lower electronic states, 2 runs (99 to 111 atoms): 46 to 96 s each on 16 vCPUs (AMD EPYC).", "RPBE single point on a slab in our DFT code, with a search for lower electronic states, 2 runs (99 to 111 atoms): 39 to 72 s each on 16 vCPUs (AMD EPYC).", "rev-vdW-DF2 force constants of an adsorbate by finite differences in our DFT code, 2 runs (111 atoms): 1,836 to 2,351 s each on 16 vCPUs (Intel Xeon)."]}